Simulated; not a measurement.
{"formula": "Li2Ta3N5", "space_group": "C2/m", "property": "electric field gradients and quadrupole couplings", "method": {"name": "r²SCAN", "program": "dft", "known_error": "In our tests on 74 crystals, 83 quadrupole couplings of various elements lay typically 10% from the measured ones, and within 25% four times in five, though small ones can be far off."}, "notes": ["The gradients are for atoms at rest. Vzz is the tensor's principal value of largest size. A coupling is the size of eQVzz/h, for the isotope's tabulated quadrupole moment Q (Stone, IAEA, INDC(NDS)-0833, 2021). A site's number counts its element's sites in the structure's order.", "Spin–orbit coupling is left out, which can move the gradients at and beside Ta. In our tests it moved some heavy elements' by next to nothing, and Bi's in Bi₂Se₃ by over half."], "caution": "Some of these results are doubtful; see the notes after them.", "values": {"sites": {"Li1": {"Vzz_1e21_V_per_m2": 0.07, "asymmetry": 0.43, "isotope": "7Li", "quadrupole_coupling_size_MHz": 0.066, "highest_NQR_line_MHz": 0.034}, "Li2": {"Vzz_1e21_V_per_m2": 0.12, "asymmetry": 0.25, "isotope": "7Li", "quadrupole_coupling_size_MHz": 0.111, "highest_NQR_line_MHz": 0.056}, "Ta1": {"Vzz_1e21_V_per_m2": 4.95, "asymmetry": 0.09, "isotope": "181Ta", "quadrupole_coupling_size_MHz": 380, "highest_NQR_line_MHz": 81.3}, "Ta2": {"Vzz_1e21_V_per_m2": -10.7, "asymmetry": 0.35, "isotope": "181Ta", "quadrupole_coupling_size_MHz": 823, "highest_NQR_line_MHz": 174}, "Ta3": {"Vzz_1e21_V_per_m2": 3.2, "asymmetry": 0.3, "isotope": "181Ta", "quadrupole_coupling_size_MHz": 245, "highest_NQR_line_MHz": 52.0}, "N1": {"Vzz_1e21_V_per_m2": -0.29, "asymmetry": 0.54, "Vzz_axis": "at 16° to its shortest bond (to Li)", "isotope": "14N", "quadrupole_coupling_size_MHz": 0.145, "highest_NQR_line_MHz": 0.128}, "N2": {"Vzz_1e21_V_per_m2": -1.36, "asymmetry": 0.44, "Vzz_axis": "along b (towards a neighbouring Ta)", "isotope": "14N", "quadrupole_coupling_size_MHz": 0.675, "highest_NQR_line_MHz": 0.579}, "N3": {"Vzz_1e21_V_per_m2": 0.91, "asymmetry": 0.89, "Vzz_axis": "at 89° to its shortest bond (to Ta)", "isotope": "14N", "quadrupole_coupling_size_MHz": 0.452, "highest_NQR_line_MHz": 0.44}, "N4": {"Vzz_1e21_V_per_m2": -0.82, "asymmetry": 0.04, "Vzz_axis": "towards a neighbouring Ta", "isotope": "14N", "quadrupole_coupling_size_MHz": 0.405, "highest_NQR_line_MHz": 0.308}, "N5": {"Vzz_1e21_V_per_m2": -1.09, "asymmetry": 0.45, "Vzz_axis": "along b (towards a neighbouring Li)", "isotope": "14N", "quadrupole_coupling_size_MHz": 0.541, "highest_NQR_line_MHz": 0.466}}}, "structure": {"cell": {"a": 9.818, "b": 4.194, "c": 9.634, "beta": 91.06}, "sites": [["Li", "4i", 0.0429, 0, 0.3465], ["Li", "4i", 0.1481, 0, 0.0474], ["Ta", "4i", 0.263, 0, 0.755], ["Ta", "4i", 0.358, 0, 0.4528], ["Ta", "4i", 0.4451, 0, 0.144], ["N", "4i", 0.0693, 0, 0.8439], ["N", "4i", 0.1546, 0, 0.5492], ["N", "4i", 0.2501, 0, 0.2492], ["N", "4i", 0.3622, 0, 0.9461], ["N", "4i", 0.4539, 0, 0.6541]], "relaxed_in": "r²SCAN", "starting_structure": "a calculated one from the Materials Project"}, "ground_state": {"method": "r²SCAN", "program": "dft", "energy_above_hull_meV_per_atom": 20, "magnetic_order": "none"}, "notes_on_the_results": {"notes": ["By Löwdin's projections, N2's p orbital along the axis of Vzz holds 1.46 electrons, and the two across it 1.44 each on average; N3's p orbital along the axis of Vzz holds 1.43 electrons, and the two across it 1.45 each on average; N5's p orbital along the axis of Vzz holds 1.50 electrons, and the two across it 1.42 each on average. These counts move charge from anions to cations, so they compare only between sites with like neighbours, and to about 0.03 electron. In our tests an imbalance of under 0.2 electron followed the gradient poorly.", "At Li1, Li2, Ta1, Ta2 and Ta3, a coarser mesh of k-points may change the gradient by up to a quarter, or by 0.04 × 10²¹ V/m² where it is small.", "Where the asymmetry is near 1, Vzz's sign and axis say little."]}, "run_times": {"this_property": ["r²SCAN single point with electric field gradients, 2 runs (20 atoms): 11 s (432 k-points) and 23 s (1,024 k-points) on 16 vCPUs (AMD EPYC).", "r²SCAN single point (20 atoms, 432 k-points): 20 s on 16 vCPUs (AMD EPYC).", "Together these used 14 vCPU-minutes."]}}